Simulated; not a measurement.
{"formula": "Sr3Ta6Si4O26", "space_group": "P-62m", "property": "Seebeck coefficient against doping and temperature", "of": {"carriers": "electrons"}, "method": {"name": "Boltzmann equation at a constant relaxation time, on HSE06's bands with spin–orbit coupling, as our own script fitted them to its levels and r²SCAN's", "program": "The DFT code and BoltzTraP2 26.3.1", "known_error": "In our only tests with gaps over 1 eV in r²SCAN, on three oxides and TiCoSb, whose gaps reach 2.2 eV, it fell short of all 14 measured coefficients, typically by a third."}, "notes": ["BoltzTraP2 interpolated the bands from 135 k-points that symmetry leaves distinct, and misses further points near the edges by about 1 meV.", "Each mass is that of one parabolic band with as many electrons and the same conductivity or Seebeck coefficient.", "While one sign of carrier conducts, the coefficient depends on how the relaxation time changes with energy, and not on its length. The second set of values has scattering in proportion to the density of states, which in doped crystals missed measurements by more, nearly always falling short, and sometimes had the wrong sign.", "The highest power factor is sought among the dopings of 10¹⁷ to 10²¹ per cm³ that give the coefficient the carriers' own sign, and leave the Fermi level within 0.5 eV of the gap.", "Doping only moves the Fermi level in the static crystal's bands, which is crude at 10²¹ per cm³. Phonon drag and polarons are left out, and whether the crystal can be so doped or so heated isn't calculated.", "The remaining notes are on the crystal's structure and ground state.", "In a wide-gap oxide of Ti, V, Nb, Ta, Mo or W, the gap in r²SCAN is typically 0 to 15% below the measured edge of absorption, by our tests."], "caution": "Some of these results are doubtful; see the notes after them.", "structure": {"cell": {"a": 8.932, "c": 7.633}, "sites": [["Sr", "3f", 0.3993, 0, 0], ["Ta", "6i", 0.7616, 0, 0.255], ["Si", "4h", "1/3", "2/3", 0.2891], ["O", "2d", "1/3", "2/3", 0.5], ["O", "3f", 0.7848, 0, 0], ["O", "3g", 0.713, 0, 0.5], ["O", "6i", 0.187, 0, 0.2713], ["O", "12l", 0.1774, 0.6868, 0.2061]], "relaxed_in": "r²SCAN", "starting_structure": "a measured one from the Crystallography Open Database"}, "values": {"net_doping_per_cm3": [1e+18, 1e+19, 1e+20, 1e+21], "seebeck_coefficient_microvolt_per_K": {"300 K": [-636, -437, -238, -35], "600 K": [-679, -480, -280, -82], "900 K": [-710, -511, -312, -119]}, "seebeck_coefficient_with_scattering_by_density_of_states_microvolt_per_K": {"300 K": [-650, -453, -262, -46], "600 K": [-699, -501, -301, -69], "900 K": [-713, -514, -314, -95]}, "seebeck_coefficient_by_axis_microvolt_per_K": {"a": {"300 K": [-555, -357, -155, 6], "600 K": [-599, -400, -199, -11], "900 K": [-629, -430, -231, -46]}, "c": {"300 K": [-638, -439, -240, -35], "600 K": [-680, -481, -281, -82], "900 K": [-710, -512, -313, -119]}}, "conductivity_over_relaxation_time_1e18_per_ohm_m_s": {"300 K": [0.025, 0.25, 2.5, 24], "600 K": [0.024, 0.24, 2.4, 23], "900 K": [0.024, 0.24, 2.4, 23]}, "conductivity_over_relaxation_time_by_axis_1e18_per_ohm_m_s": {"a": {"300 K": [0.00093, 0.0091, 0.077, 0.15], "600 K": [0.00048, 0.0047, 0.042, 0.15], "900 K": [0.00032, 0.0032, 0.029, 0.14]}, "c": {"300 K": [0.073, 0.73, 7.3, 71], "600 K": [0.072, 0.72, 7.2, 70], "900 K": [0.071, 0.71, 7.1, 68]}}, "fermi_level_above_the_conduction_band_bottom_eV": {"300 K": [-0.13, -0.07, -0.01, 0.15], "600 K": [-0.31, -0.19, -0.06, 0.14], "900 K": [-0.49, -0.31, -0.12, 0.13]}, "conductivity_mass_in_electron_masses": {"300 K": [1.1, 1.1, 1.1, 1.2], "600 K": [1.2, 1.2, 1.2, 1.2], "900 K": [1.2, 1.2, 1.2, 1.2]}, "seebeck_mass_in_electron_masses": {"300 K": [3.0, 3.0, 2.9, 1.2], "600 K": [2.1, 2.1, 2.0, 1.4], "900 K": [1.8, 1.8, 1.7, 1.5]}, "highest_power_factor_over_relaxation_time_1e10_W_per_m_K2_s": {"300 K": 16, "600 K": 24, "900 K": 35}, "doping_at_that_power_factor_per_cm3": {"300 K": 2e+20, "600 K": 3e+20, "900 K": 5e+20}, "seebeck_coefficient_at_that_power_factor_microvolt_per_K": {"300 K": -181, "600 K": -182, "900 K": -173}, "gap_of_these_bands_eV": 4.72}, "ground_state": {"method": "r²SCAN", "program": "dft", "energy_above_hull_meV_per_atom": 5, "magnetic_order": "none"}, "notes_on_the_results": {"notes": ["The bands are r²SCAN's, corrected by a fit to HSE06's own levels at 34 k-points. Near the edges the fit misses a point that is left out of it by about 1 meV, on average.", "The bands have a gap of 4.72 eV, against a gap of 3.69 eV in r²SCAN with spin–orbit coupling.", "Within 0.3 eV of their bottom, the conduction bands have minima at Γ (one valley) and at Γ (one valley, 0.25 eV higher).", "The values without an axis are for grains of all orientations side by side. It can conduct under 5% as well in the plane of a and b as it does at best, so the coefficient there is of little use."]}, "run_times": {"this_property": ["r²SCAN+SOC single point with band energies, 7 runs (39 atoms, 3×3×3 k-mesh): from 29 s (bands at 1 k-point) to 5.5 min (bands at 35 k-points) on 16 vCPUs (Intel Xeon), summing to 19 min.", "Gaussian-process model of a hybrid's correction to the bands, 3 runs: 1 to 2 s each on 4 vCPUs (AMD EPYC), summing to 5 s.", "HSE06+SOC single point with band energies, 5 runs (39 atoms, 12 k-points, bands at 6 k-points, light settings): 6.6 to 17 min each on 32 vCPUs (Intel Xeon), summing to 59 min.", "BoltzTraP2, band interpolation and Boltzmann transport (39 atoms, 56 bands, 135 irreducible k-points): 6 s on 4 vCPUs (AMD EPYC).", "BoltzTraP2, band interpolation and search for valleys (39 atoms, 56 bands, 135 irreducible k-points): 2 s on 4 vCPUs (AMD EPYC).", "Together these used 36 vCPU-hours."]}}